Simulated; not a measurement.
{"formula": "Sc4Ru2ZnGa", "space_group": "R-3m", "property": "optical response and colour of a metal", "method": {"name": "r²SCAN", "program": "dft", "known_error": "In our tests on 21 metals, its reflectance near 633 nm missed the measured one by 4 percentage points in the median, but by 19 to 28 in copper, TiN and AuAl₂, and in an earlier test by 38 in VN."}, "notes": ["The spectrum is that of independent particles, without local fields or spin–orbit coupling. The free electrons' damping isn't calculated, but taken as 0.1 eV. The transitions between bands are smeared by 0.1 eV, and their lifetimes, which would smooth peaks and dips, are left out.", "A reflectance is a flat surface's at normal incidence, and the colour is that of its mirror reflection in daylight. They and ε are means over polarisations. The film is free-standing and has that mean ε, and the sunlight is AM1.5G. The sphere is far smaller than the wavelength, and a value for a range is a mean over photon energy. The dip is the lowest clear local minimum from 390 to 750 nm, and its place is only rough.", "The lowest plasmon is taken as the first energy at which ε₁ rises through zero with an ε₂ under 2, or under 5 if that zero is sharp. The strongest peak of energy loss can lie far higher. Over 8 eV ε₁ often grazes zero, so the plasmon can be many eV wide, and another zero could have counted. Its energy hasn't been tested against measurement."], "values": {"unscreened_plasma_energy_of_free_electrons_eV": 4.33, "polarisation_of_plasmon_and_onset": "none, as they are those of the mean ε", "lowest_plasmon_eV": 13.66, "interband_onset_eV": null, "reflectance_percent": {"450 nm": 46, "550 nm": 45, "633 nm": 40, "650 nm": 39}, "permittivity_at_633_nm": {"ε1": 6.5, "ε2": 12}, "dip_in_reflectance": {"wavelength_nm": 690, "reflectance_percent": 37}, "interband_ε2": {"0.5 eV": 36, "0.75 eV": 55, "1 eV": 27, "1.25 eV": 18, "1.5 eV": 13, "2 eV": 13, "3 eV": 12, "5 eV": 10}, "colour_CIELAB": {"L*": 73, "a*": -6, "b*": -2, "C*": 6}, "sunlight_absorbed_by_an_opaque_piece_percent": 45, "daylight_through_a_10_nm_film_percent": 28, "width_of_hyperbolic_range_eV": 0.0, "absorption_of_a_small_sphere_in_water_um2_per_um3": {"400 to 700 nm": 14, "700 to 1350 nm": 8.7}, "mean_interband_ε2_from_800_to_2500_nm": 31}, "structure": {"cell": {"a": 4.607, "c": 22.577}, "sites": [["Sc", "6c", 0, 0, 0.1239], ["Sc", "6c", 0, 0, 0.374], ["Ru", "6c", 0, 0, 0.2495], ["Zn", "3a", 0, 0, 0], ["Ga", "3b", 0, 0, 0.5]], "relaxed_in": "r²SCAN", "starting_structure": "a calculated one from the Alexandria database"}, "ground_state": {"method": "r²SCAN", "program": "dft", "energy_above_hull_meV_per_atom": 53, "magnetic_order": "none"}, "notes_on_the_results": {"notes": ["The mean ε₁ first rises through zero at 1.69 eV, but with an ε₂ of 9.6 that is too damped to count as a plasmon. The lowest zero that is sharp, or has little loss, is the plasmon at 13.66 eV.", "Up to 8 eV, the mean ε₂ of the transitions between bands has local peaks of 19 at 2.4 eV and 18 at 3.8 eV. It is already over 1 at 0.3 eV, the lowest energy that is looked at, so no onset is given. A clear window, in which it stays under 1 just above the plasmon, is looked for only where the plasmon lies under 5 eV.", "Between 0.5 and 5 eV, a small sphere of it in water absorbs with its most prominent peak at 1.65 eV, where its cross-section for each volume is 17 μm² per μm³ and ε is −1.6 + 9.9i. By 5 eV that cross-section has risen further, to 51. The sphere's plasmon needs ε₁ near −3.5 and a small ε₂."]}, "run_times": {"this_property": ["r²SCAN single point with independent-particle optics (8 atoms, 500 k-points, 124 bands, k·p interpolation between the k-points): 76 s on 4 vCPUs (AMD EPYC)."]}}